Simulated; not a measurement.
{"formula": "NaBN2H6", "space_group": "P2_1/c", "property": "Seebeck coefficient against doping and temperature", "of": {"carriers": "holes"}, "method": {"name": "Boltzmann equation at a constant relaxation time, on r²SCAN's bands with spin–orbit coupling", "program": "The DFT code and BoltzTraP2 26.3.1", "known_error": "In our only tests with gaps over 1 eV in r²SCAN, on three oxides and TiCoSb, whose gaps reach 2.2 eV, it fell short of all 14 measured coefficients, typically by a third. Our checks add no k-points between the lines that a note describes, so a value can occasionally be off by several times what they show, above all where many bands cross near an edge, as in a supercell."}, "notes": ["Each mass is that of one parabolic band with as many holes and the same conductivity or Seebeck coefficient.", "The values without an axis are for grains of all orientations side by side. In so low a symmetry the axes are the conductivity's principal ones, which are found anew at each doping and temperature.", "While one sign of carrier conducts, the coefficient depends on how the relaxation time changes with energy, and not on its length. The second set of values has scattering in proportion to the density of states, which in doped crystals missed measurements by more, nearly always falling short, and sometimes had the wrong sign.", "Doping only moves the Fermi level in the static crystal's bands, which is crude at 10²¹ per cm³. Phonon drag and polarons are left out, and whether the crystal can be so doped or so heated isn't calculated.", "The remaining notes are on the crystal's structure and ground state.", "The gap in r²SCAN is typically 20 to 30% too narrow, by our tests."], "caution": "Some of these results are doubtful; see the notes after them.", "structure": {"cell": {"a": 5.032, "b": 7.804, "c": 10.152, "beta": 116.59}, "sites": [["Na", "4e", 0.1423, 0.0921, 0.3278], ["B", "4e", 0.1556, 0.737, 0.9589], ["N", "4e", 0.0693, 0.6936, 0.5756], ["N", "4e", 0.3103, 0.6005, 0.692], ["H", "4e", 0.0652, 0.1775, 0.6453], ["H", "4e", 0.0989, 0.1074, 0.9686], ["H", "4e", 0.2671, 0.6498, 0.4117], ["H", "4e", 0.3427, 0.6228, 0.0126], ["H", "4e", 0.4298, 0.6872, 0.7713], ["H", "4e", 0.452, 0.5575, 0.652]], "relaxed_in": "r²SCAN", "starting_structure": "a measured one from the Crystallography Open Database"}, "values": {"net_doping_per_cm3": [1e+18, 1e+19, 1e+20, 1e+21], "seebeck_coefficient_microvolt_per_K": {"300 K": [785, 587, 388, 188], "600 K": [811, 613, 414, 211], "900 K": [820, 621, 422, 219]}, "seebeck_coefficient_with_scattering_by_density_of_states_microvolt_per_K": {"300 K": [782, 584, 385, 188], "600 K": [818, 619, 421, 219], "900 K": [830, 631, 432, 230]}, "seebeck_coefficient_by_axis_microvolt_per_K": {"best conducting": {"300 K": [811, 612, 413, 210], "600 K": [823, 625, 426, 221], "900 K": [826, 627, 428, 224]}, "second": {"300 K": [759, 561, 363, 176], "600 K": [811, 612, 414, 212], "900 K": [820, 622, 423, 220]}, "third": {"300 K": [784, 585, 385, 164], "600 K": [783, 585, 386, 181], "900 K": [800, 602, 403, 200]}}, "conductivity_over_relaxation_time_1e18_per_ohm_m_s": {"300 K": [0.0027, 0.027, 0.27, 2.7], "600 K": [0.0022, 0.022, 0.22, 2.1], "900 K": [0.0018, 0.018, 0.17, 1.7]}, "conductivity_over_relaxation_time_by_axis_1e18_per_ohm_m_s": {"best conducting": {"300 K": [0.0033, 0.033, 0.33, 3.5], "600 K": [0.0031, 0.031, 0.31, 3.0], "900 K": [0.0026, 0.026, 0.25, 2.5]}, "second": {"300 K": [0.0031, 0.031, 0.3, 2.8], "600 K": [0.0023, 0.022, 0.22, 2.1], "900 K": [0.0018, 0.018, 0.18, 1.7]}, "third": {"300 K": [0.0019, 0.019, 0.19, 1.8], "600 K": [0.0013, 0.013, 0.13, 1.1], "900 K": [0.0009, 0.009, 0.09, 0.81]}}, "fermi_level_below_the_valence_band_top_eV": {"300 K": [-0.19, -0.13, -0.07, 0.0], "600 K": [-0.41, -0.29, -0.17, -0.04], "900 K": [-0.64, -0.46, -0.29, -0.1]}, "conductivity_mass_in_electron_masses": {"300 K": [10, 10, 10, 11], "600 K": [13, 13, 13, 13], "900 K": [16, 16, 16, 17]}, "seebeck_mass_in_electron_masses": {"300 K": [9.6, 9.6, 9.5, 8.6], "600 K": [5.9, 5.9, 5.8, 5.3], "900 K": [4.2, 4.2, 4.1, 3.8]}, "highest_power_factor_over_relaxation_time_1e10_W_per_m_K2_s": {"300 K": 9.4, "600 K": 9.3, "900 K": 7.9}, "doping_at_that_power_factor_per_cm3": {"300 K": 1e+21, "600 K": 1e+21, "900 K": 1e+21}, "seebeck_coefficient_at_that_power_factor_microvolt_per_K": {"300 K": 188, "600 K": 211, "900 K": 219}, "gap_of_these_bands_eV": 4.88}, "ground_state": {"method": "r²SCAN", "program": "dft", "energy_above_hull_meV_per_atom": 218, "magnetic_order": "none"}, "notes_on_the_results": {"notes": ["The holes are so heavy that they may hop rather than move in bands, which the calculation assumes.", "The bands have a gap of 4.88 eV, against a gap of 4.88 eV without spin–orbit coupling.", "Within 0.3 eV of their top, the valence bands have maxima at Γ (one valley) and at the zone-boundary point k = (0, 0.5, 0) (one valley, 0.03 eV lower). Here k is in the reciprocal axes of the conventional cell. Valleys with a barrier of under 15 meV between them count as one. Where two bands cross, the interpolation can make the crossing look like a valley.", "The sums count the calculated bands' states within 1.2 eV of the band edges, with BoltzTraP2's limit on the Fermi function's argument (fd._FD_XMAX) set to 60. For the second set, our script finds the mean squared velocity at each energy in bins of 0.005 meV, on up to eight randomly shifted k-meshes.", "BoltzTraP2 interpolated the bands from 881 k-points that symmetry leaves distinct, and misses further points near the edges by about 1 meV. The crystal's lattice planes lie up to 9.1 Å apart, so each k-point near a band edge was put on a line of 16 across the zone, at right angles to those planes. As a check, the sums were repeated with lines of half as many, and with a Fourier series that is smoother from one line to the next, each time with other random shifts. That changes the given tables of Seebeck coefficients and conductivities by 1% or less, with a coefficient's size taken as at least 86 μV/K and at most 500.", "The highest power factor is sought among the dopings of 10¹⁷ to 10²¹ per cm³ that give the coefficient the carriers' own sign, and leave the Fermi level within 0.5 eV of the gap. At 300, 600 and 900 K it is still rising at one of those limits."]}, "run_times": {"this_property": ["r²SCAN+SOC single point with band energies, 2 runs (40 atoms, 36 k-points): 21 s (bands at 38 k-points) and 61 s (bands at 170 k-points) on 16 vCPUs (AMD EPYC).", "r²SCAN+SOC single point with band energies, 3 runs (40 atoms, 36 k-points, bands at 237 k-points): 74 s to 2.4 min each on 16 vCPUs (Intel Xeon), summing to 5.8 min.", "BoltzTraP2, band interpolation and Boltzmann transport, 3 runs (40 atoms, 13 bands): from 9 s (445 irreducible k-points) to 14 s (881 irreducible k-points) on 4 vCPUs (AMD EPYC), summing to 35 s.", "BoltzTraP2, band interpolation and search for valleys (40 atoms, 13 bands, 176 irreducible k-points): 2 s on 4 vCPUs (Intel Xeon).", "Together these used 1.9 vCPU-hours."]}}